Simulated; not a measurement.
{"formula": "TiRhIrGe", "space_group": "I-4m2", "property": "optical response and colour of a metal", "method": {"name": "r²SCAN", "program": "dft", "known_error": "In our tests on 21 metals, its reflectance near 633 nm missed the measured one by 4 percentage points in the median, but by 19 to 28 in copper, TiN and AuAl₂, and in an earlier test by 38 in VN."}, "notes": ["The spectrum is that of independent particles, without local fields or spin–orbit coupling. The free electrons' damping isn't calculated, but taken as 0.1 eV. The transitions between bands are smeared by 0.1 eV, and their lifetimes, which would smooth peaks and dips, are left out.", "A reflectance is a flat surface's at normal incidence, and the colour is that of its mirror reflection in daylight. They and ε are means over polarisations. The film is free-standing and has that mean ε, and the sunlight is AM1.5G. The sphere is far smaller than the wavelength, and a value for a range is a mean over photon energy.", "The lowest plasmon is taken as the first energy at which ε₁ rises through zero with an ε₂ under 2, or under 5 if that zero is sharp. The strongest peak of energy loss can lie far higher. Over 8 eV ε₁ often grazes zero, so the plasmon can be many eV wide, and another zero could have counted. Its energy hasn't been tested against measurement."], "values": {"unscreened_plasma_energy_of_free_electrons_eV": 2.66, "least_unscreened_plasma_energy_over_polarisations_eV": 1.84, "polarisation_of_plasmon_and_onset": "along c", "lowest_plasmon_eV": 16.68, "interband_onset_eV": null, "reflectance_percent": {"450 nm": 54, "550 nm": 52, "633 nm": 54, "650 nm": 54}, "permittivity_at_633_nm": {"ε1": 17, "ε2": 25}, "interband_ε2": {"0.5 eV": 44, "0.75 eV": 29, "1 eV": 22, "1.25 eV": 26, "1.5 eV": 22, "2 eV": 25, "3 eV": 30, "5 eV": 10}, "colour_CIELAB": {"L*": 78, "a*": 2, "b*": -1, "C*": 2}, "sunlight_absorbed_by_an_opaque_piece_percent": 46, "daylight_through_a_10_nm_film_percent": 17, "width_of_hyperbolic_range_eV": 0.0, "absorption_of_a_small_sphere_in_water_um2_per_um3": {"400 to 700 nm": 7.0, "700 to 1350 nm": 2.8}, "mean_interband_ε2_from_800_to_2500_nm": 27}, "structure": {"cell": {"a": 3.969, "c": 7.226}, "sites": [["Ti", "2a", 0, 0, 0], ["Rh", "2c", 0, 0.5, 0.25], ["Ir", "2d", 0, 0.5, 0.75], ["Ge", "2b", 0, 0, 0.5]], "relaxed_in": "r²SCAN", "starting_structure": "a calculated one from the Alexandria database"}, "ground_state": {"method": "r²SCAN", "program": "dft", "energy_above_hull_meV_per_atom": 20, "magnetic_order": "none"}, "notes_on_the_results": {"notes": ["The free electrons' plasma energy is 2.66 eV (1.8 across c and 3.8 along c). The plasmon is given for light polarised along c, where the crystal conducts best. That polarisation's ε₁ first rises through zero at 0.88 eV, but with an ε₂ of 37 that is too damped to count as a plasmon. The lowest zero that is sharp, or has little loss, is the plasmon at 16.68 eV.", "Up to 8 eV, the mean ε₂ of the transitions between bands has local peaks of 44 at 0.5 eV and 32 at 3.2 eV. For light polarised along c, the ε₂ of the transitions between bands is already over 1 at 0.3 eV, the lowest energy that is looked at, so no onset is given. A clear window, in which it stays under 1 just above the plasmon, is looked for only where the plasmon lies under 5 eV.", "At 633 nm, depending on the polarisation, it reflects 53% across c and 58% along c, a contrast of 5 points.", "The absorption of a small sphere of it in water has no strong, clear peak between 0.5 and 5 eV, but rises to 50 μm² per μm³ by 5 eV. The sphere's plasmon needs ε₁ near −3.5 and a small ε₂.", "From 0.3 eV, the lowest energy that is looked at, to 0.87 eV, ε₁ is negative for one polarisation and positive for another, and that is the widest of several such stretches. But to count as hyperbolic it has to be larger in size than ε₂ in both, and no such range is 0.05 eV wide. Within that stretch it comes nearest at 0.30 eV, where ε is 18 + 27i across c and −28 + 109i along c."]}, "run_times": {"this_property": ["r²SCAN single point with independent-particle optics (4 atoms, 1,024 k-points, 65 bands, k·p interpolation between the k-points): 61 s on 4 vCPUs (AMD EPYC)."]}}